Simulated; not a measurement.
{"formula": "Li2FeV(P2O7)2", "space_group": "P1", "property": "orbital make-up of the electronic states", "method": {"name": "r²SCAN+U (U = 2.5 eV on Fe and 1 eV on V), with Löwdin's projections of the states", "program": "our DFT code", "known_error": "In our tests on eleven compounds of Cr to Ni, VASP's U, which acts on other orbitals than our DFT code's, gave the d states 1 to 9 points more of the valence edge, in one made the lowest empty state another band's, and moved the d states' centre up by up to 0.4 eV and the anion's p down by up to 0.6 in the five where those were compared, while another choice of orbitals often changes a share by 10 to 60% of itself."}, "notes": ["Our DFT code projects the states on free atoms' orbitals, made orthogonal by Löwdin's method, and our own script averages over energy, so counts and shares are approximate.", "A shell's centre is the mean energy of the middle 80% of its filled states, over all its element's atoms, and its marks are the means around their 10% and 90% points. Its count includes its share of the bonds, so a formally empty shell has one too.", "Energies are from the valence-band top, and states are counted down to −12 eV. A shell may have gaps between its marks, so its centre is a mean and needn't be a level. Weight in a distant band can pull a mark far out, and the centre too.", "The U lowers the filled states of the shell that it acts on and raises the empty ones, so these figures depend on its size.", "The shares of the highest filled and the lowest empty state are means over any states that are degenerate with them. Those within 0.3 eV can differ, since a flatter band nearby can outweigh that state.", "The rest of the states lies in shells that aren't named, such as most elements' outer s, or in no orbital, as between the atoms. Most metals' empty p shells aren't projected on, so their neighbours' counts and shares take in part of that weight.", "The remaining notes are on the crystal's structure and ground state.", "In our tests on oxides, the gap in r²SCAN with a U missed measured ones by 0.5 eV on average, and was about as often too wide as too narrow.", "r²SCAN+U can choose the wrong magnetic order, or give one to a crystal that really has none."], "caution": "Some of these results are doubtful; see the notes after them.", "values": {"filled_shells": {"Fe 3d": {"electrons_per_atom": 5.6, "centre_eV": -7.23, "lower_mark_eV": -9.1, "upper_mark_eV": -3.4}, "V 3d": {"electrons_per_atom": 3.0, "centre_eV": -2.18, "lower_mark_eV": -6.9, "upper_mark_eV": -0.1}, "P 3p": {"electrons_per_atom": 1.1, "centre_eV": -6.86, "lower_mark_eV": -10.2, "upper_mark_eV": -3.9}, "O 2p": {"electrons_per_atom": 5.1, "centre_eV": -4.49, "lower_mark_eV": -8.2, "upper_mark_eV": -2.2}}, "shares_within_0.3_eV_of_the_valence_band_top_percent": {"V 3d": 77, "O 2p": 19, "P 3p": 1, "the rest": 2}, "shares_within_0.3_eV_of_the_conduction_band_bottom_percent": {"Fe 3d": 90, "O 2p": 7, "V 3d": 1, "P 3p": 1, "the rest": 1}, "shares_of_the_highest_filled_state_percent": {"V 3d": 72, "O 2p": 25, "P 3p": 1, "the rest": 2}, "shares_of_the_lowest_empty_state_percent": {"Fe 3d": 89, "O 2p": 6, "V 3d": 2, "P 3p": 1, "the rest": 1}, "other_spins_edge_below_the_valence_band_top_eV": 1.61, "other_spins_edge_above_the_conduction_band_bottom_eV": 1.63, "top_and_bottom_have_opposite_spins": false}, "structure": {"cell": {"a": 4.828, "b": 6.983, "c": 8.13, "alpha": 89.52, "beta": 89.78, "gamma": 70.92}, "sites": [["Li", "1a", 0, 0, 0], ["Li", "1a", 0.35, 0.6641, 0.5005], ["Fe", "1a", 0.3926, 0.5977, 0.1403], ["V", "1a", 0.9603, 0.0594, 0.6397], ["P", "1a", 0.3881, 0.2467, 0.4244], ["P", "1a", 0.5777, 0.8072, 0.8207], ["P", "1a", 0.773, 0.8549, 0.3187], ["P", "1a", 0.9683, 0.4143, 0.9258], ["O", "1a", 0.0414, 0.2129, 0.8394], ["O", "1a", 0.1226, 0.1858, 0.4639], ["O", "1a", 0.2367, 0.4716, 0.9643], ["O", "1a", 0.309, 0.4511, 0.3375], ["O", "1a", 0.363, 0.8503, 0.6777], ["O", "1a", 0.4227, 0.8216, 0.9855], ["O", "1a", 0.5666, 0.7312, 0.32], ["O", "1a", 0.5733, 0.2452, 0.576], ["O", "1a", 0.5798, 0.0888, 0.2916], ["O", "1a", 0.7823, 0.4195, 0.0784], ["O", "1a", 0.7752, 0.5766, 0.7934], ["O", "1a", 0.7811, 0.934, 0.8182], ["O", "1a", 0.9294, 0.8401, 0.4826], ["O", "1a", 0.9837, 0.8118, 0.174]], "relaxed_in": "r²SCAN+U (U = 2.5 eV on Fe and 1 eV on V)", "starting_structure": "a calculated one from the Materials Project"}, "ground_state": {"method": "r²SCAN+U", "program": "our DFT code", "energy_above_hull_meV_per_atom": 0, "magnetic_order": "ferrimagnetic", "kind_of_order_is_decided_in_this_method": false}, "notes_on_the_results": {"notes": ["What a shell has below the lowest energy that is counted, as in the 2s bands of N, O and F, is left out, so its count can be short. That limit may run through a band here, so the marks and centres of P 3p may depend on it.", "The remaining notes are on the crystal's structure and ground state.", "The magnetic order is undecided, since the lowest states are too close to rank with confidence.", "The electrons with a U may settle in several states, and this is the lowest that a search found in this cell."]}, "run_times": {"this_property": ["Our DFT code, r²SCAN+U single point with density of states (22 atoms, 72 k-points, 756-point k-mesh for the density of states, spin-polarised): 10 min on 16 vCPUs (Intel Xeon)."]}}